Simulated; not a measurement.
{"property": "XPS core-level shifts at a defect", "host": "wurtzite GaN", "formula": "GaN", "space_group": "P6_3mc", "defect": "an interstitial F", "symbol": "F_i(+1)", "charge": 1, "series": ["Core-level shifts of F in wurtzite GaN", "Core-level shifts of the host's atoms around an interstitial guest in wurtzite GaN"], "method": "Every value is calculated by DFT, and not measured, in the plane-wave PAW program VASP 6.6.1. The cell has 156 sites, on a lattice from r²SCAN in our DFT code, with one mean-value k-point, a cutoff of 410 eV, a finer grid for the density than usual and the PAW files F, Ga_d_GW and N. The start is the lowest state of this charge in an earlier search of many sites, shapes and spins, in r²SCAN and HSE06. Its relaxation is in the meta-GGA r²SCAN, as a closed shell. That state's bonds, charges and core levels are used to choose at most three atoms, within 5.5 Å of the defect. On that structure, r²SCAN, the screened hybrid HSE06 and the GGA PBEsol give each one's binding energy as the difference of two total energies (ΔSCF), without and with a whole core hole. Its electron leaves the cell, the valence electrons relax, and the atoms and the other core electrons are held. The hole has no spin, and there is no spin–orbit coupling. Such an energy holds a constant of the PAW file, so only its shift is given, from a reference in the same supercell. Our own code aligns each cell with the perfect one by its far atoms' core levels, and takes out the potential of a charged defect's images, as Kumagai and Oba's point charges (Phys. Rev. B 89, 195205) in the crystal's calculated static permittivity. Bader charges are from critic2, with the smooth valence density summed in the whole density's basins, so they can differ from all-electron ones. The warm-ups start from neutral atoms' density, which in a charged cell draws a harmless warning from VASP's mixer (BRMIX).", "definitions": "A positive shift is to a higher binding energy. It's that between two peaks of one sample, with one Fermi level, in the limit of few defects. A defect that moves the Fermi level also moves all the peaks together, which isn't counted. A charged defect's own potential is counted, with no screening by free carriers or by a nearby defect of the other sign. The initial-state part is from the Kohn–Sham core level in the ground state, and the screening part is the rest, which is negative where the electrons screen the hole better than at the reference. The final state is the one that an SCF with a closed shell reached, and there are no satellites, widths or intensities. Few atoms lie beside a dilute defect, so a shift doesn't show that its peak could be seen. A small v is a vacancy.", "lab_check": "This method missed its lab check, whose mark was a mean miss of 25%. On 36 shifts of a host's atom with one or two known bonds changed, r²SCAN's mean miss was 0.63 eV, or 56% of the measured shifts' mean size (59% in HSE06 and 52% in PBEsol). Of the 34 that were measured at 0.3 eV or more, it gave 33 the right sign and 1 almost no shift, but it gave the smaller shift of Si–H in silicon the wrong sign. All are lines of O, C, Si, Ge or As, so no metal's line was checked, and none was measured at a lone defect in a bulk crystal. They are of the same bond at a surface, at an interface or in a film, where its strain, screening and charge differ. Our shift was too large in 13 of the 14 where our defect was charged (mostly O–H), and too small in 15 of the 22 where it was neutral. On 6 shifts between two forms of a guest, mostly in heavily doped or implanted samples, r²SCAN's mean miss was 2.55 eV (89%), with every sign right. Most of that miss is from two shifts in SiO₂ between forms of opposite charge, which it made about 2.5 times too large.", "known_error": "In our tests in r²SCAN, a cell about twice as large moved 35 shifts at 16 charged defects by a mean 0.02 eV (1.5% of their mean size) and at most 0.08, and 12 shifts at 6 neutral ones by a mean 0.04 eV (6%) and at most 0.15, at a deep defect in silicon. A cutoff of 600 eV with harder PAW files for the light elements moved 20 shifts by a mean 0.01 eV (0.7%). Like atoms' core levels in the perfect cells differ by up to 0.04 eV, and mostly by under 0.01, so a shift of under 0.1 eV means little. Searching 61 defects again, with three times the random moves, found a lower state at 7 of their 183 stable charges (4%).", "lines": [{"line": "F 1s", "atom": "F1", "which": "the defect's own F", "neighbours_in_r²SCAN": "1 N at 1.52 Å and 1 Ga at 1.92 Å", "Bader_charge_in_r²SCAN_e": -0.55, "against": "the line of F_N(+2) in the same crystal", "note": "With the hole the lowest empty level lies only 0.19 eV in PBEsol above the highest filled one, at this k-point, and the far atoms feel only part of the charge that they do of a hole in the perfect crystal (72% in PBEsol). So some charge may have fallen towards that hole, or another final state may lie close by, and this shift is less sure.", "shift_eV": {"r²SCAN": -0.23, "HSE06": -0.12, "PBEsol": -0.16}, "agreement_between_methods": "The three methods agree on the sign. They span 0.11 eV, or 65% of their mean size.", "parts_in_r²SCAN_eV": {"initial_state": 0.04, "screening": -0.27}, "alignment_and_images_included_in_r²SCAN_eV": -0.29, "reference_sites_in_r²SCAN": [{"neighbours": "4 Ga at 2.19 to 2.28 Å", "Bader_charge_e": -0.83}]}, {"line": "Ga 2p", "atom": "Ga3", "which": "the Ga whose bonds the defect changes most, or one of several such, which is on or near a site of its own, 1.9 Å from the nearest part of the defect", "neighbours_in_r²SCAN": "4 N at 1.88 to 2.44 Å and 1 F at 1.92 Å", "Bader_charge_in_r²SCAN_e": 1.68, "against": "the line of Ga in the perfect crystal", "shift_eV": {"r²SCAN": 0.92, "HSE06": 0.94, "PBEsol": 0.88}, "agreement_between_methods": "The three methods agree on the sign. They span 0.06 eV, or 7% of their mean size.", "parts_in_r²SCAN_eV": {"initial_state": 0.89, "screening": 0.03}, "alignment_and_images_included_in_r²SCAN_eV": 0.36, "reference_sites_in_r²SCAN": [{"neighbours": "4 N at 1.95 Å", "Bader_charge_e": 1.61}]}, {"line": "N 1s", "atom": "N2", "which": "the N whose bonds the defect changes most, or one of several such, which is on or near a site of its own, 1.5 Å from the nearest part of the defect", "neighbours_in_r²SCAN": "1 F at 1.52 Å and 3 Ga at 1.96 to 2.00 Å", "Bader_charge_in_r²SCAN_e": -0.81, "against": "the line of N in the perfect crystal", "note": "With the hole the lowest empty level lies only 0.14 eV in r²SCAN and 0.13 eV in PBEsol above the highest filled one, at this k-point, and the far atoms feel only part of the charge that they do of a hole in the perfect crystal (62% in r²SCAN and 59% in PBEsol). So some charge may have fallen towards that hole, or another final state may lie close by, and this shift is less sure.", "shift_eV": {"r²SCAN": 2.54, "HSE06": 3.03, "PBEsol": 2.27}, "agreement_between_methods": "The three methods agree on the sign. They span 0.76 eV, or 29% of their mean size.", "parts_in_r²SCAN_eV": {"initial_state": 2.65, "screening": -0.11}, "alignment_and_images_included_in_r²SCAN_eV": 0.36, "reference_sites_in_r²SCAN": [{"neighbours": "4 Ga at 1.95 Å", "Bader_charge_e": -1.61}]}], "structure_in_r²SCAN": {"shape": "One F lies between the sites, with 1 N at 1.52 Å and 1 Ga at 1.92 Å. Of the host's other atoms, these have drawn apart: Ga–N from 1.95 to 3.27 Å.", "largest_force_eV_per_Å": 0.03, "nearest_and_most_shifted_atoms": {"columns": "atom, x, y and z (Å from the defect's middle), Bader charge (e), and initial-state shift (eV; F 1s, Ga 2p and N 1s) from its own site in the perfect crystal, or for one of the defect's own atoms from its reference", "rows": ["F1 0.000 0.000 0.000 -0.55 +0.04", "N2 -0.467 -0.227 1.432 -0.81 +2.65", "Ga3 -0.473 -0.235 -1.842 +1.68 +0.89", "Ga4 1.243 -1.230 1.671 +1.64 +0.60", "Ga5 -0.479 1.746 1.666 +1.64 +0.59", "N6 1.180 -1.192 -1.887 -1.60 +0.29", "N7 -0.476 1.673 -1.882 -1.60 +0.29", "N8 2.695 -0.247 0.868 -1.60 +0.44", "N9 1.099 2.513 0.868 -1.60 +0.45", "Ga10 2.693 -0.242 -1.102 +1.63 +0.35", "Ga11 -2.160 -1.205 1.559 +1.62 +0.60", "Ga12 1.103 2.510 -1.100 +1.63 +0.35", "N13 -2.106 -1.174 -1.821 -1.62 +0.49", "N14 1.117 -2.966 0.851 -1.60 +0.49", "N15 -2.042 2.513 0.847 -1.60 +0.48", "Ga16 1.118 -2.974 -1.114 +1.63 +0.34", "N17 -0.471 -0.231 -4.283 -1.65 +0.61"]}, "references": {"F_N(+2)": "One F lies on a 4-fold site of N, with 4 Ga at 2.19 to 2.28 Å."}, "primitive_cell_Å": ["3.1839 0.0000 0.0000", "-1.5920 2.7574 0.0000", "0.0000 0.0000 5.1846"], "supercell_matrix": [[3, -1, 1], [-2, -3, 2], [1, -2, -2]], "nearest_image_Å": 12.6}, "run_times": ["r²SCAN relaxation in VASP, with core levels and a triplet's single point, 2 runs (156 to 157 atoms): 1,129 to 1,541 s each on 16 vCPUs (AMD EPYC).", "r²SCAN relaxation of the perfect cell in VASP, with core levels (156 atoms): 701 s on 16 vCPUs (AMD EPYC).", "r²SCAN single point in VASP, and its Bader charges in critic2, 3 runs (156 to 157 atoms): 605 to 793 s each on 16 vCPUs (AMD EPYC).", "r²SCAN single points without a core hole and with each, in VASP, from a semilocal warm-up, 4 runs (156 to 157 atoms): 970 to 2,907 s each on 16 vCPUs (AMD EPYC).", "HSE06 single point without a core hole, in VASP, from a semilocal warm-up, 3 runs (156 to 157 atoms): 2,891 to 3,532 s each on 16 vCPUs (AMD EPYC).", "HSE06 single point with a core hole, in VASP, from a semilocal warm-up, 6 runs (156 to 157 atoms): 1,786 to 3,754 s each on 16 vCPUs (AMD EPYC, Intel Xeon).", "PBEsol single points without a core hole and with each, in VASP, from a semilocal warm-up, 4 runs (156 to 157 atoms): 486 to 1,650 s each on 16 vCPUs (AMD EPYC).", "PBEsol single point without a core hole, in VASP, from a semilocal warm-up (156 atoms): 181 s on 16 vCPUs (Intel Xeon)."]}